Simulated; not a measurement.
{"formula": "BaTiO3", "space_group": "Pm-3m", "property": "band gap under pressure", "method": {"name": "r²SCAN, from cells of slightly less and more volume with the shape and atoms relaxed, at 0 K", "program": "dft", "known_error": "In our tests of r²SCAN on nine mostly stiff crystals without moments, the gap's dE/d ln V was on average 1.0 eV from the measured one and its dE/dP 7 meV per GPa, though a soft crystal's error per GPa can be many times that."}, "notes": ["The remaining notes are on the crystal's structure and ground state.", "A measured crystal that otherwise matches it is reported with a distortion to a lower symmetry, which the calculated one lacks.", "The crystal lies 9 meV per atom above another structure of this formula, a measured one (COD 9016624) in space group R3m.", "A real form can lie above another if it is made at high pressure or temperature. DFT can also misrank two forms, as r²SCAN puts rutile above anatase, and hcp Co above bcc.", "The gap in r²SCAN is typically 20 to 30% too narrow, by our tests."], "values": {"gap_slope_with_pressure_meV_per_GPa": 13.9, "gap_slope_with_log_volume_eV": -2.51, "least_direct_gap_slope_with_log_volume_eV": -1.42, "hydrostatic_bulk_modulus_GPa": 181}, "measured": ["Measured: bulk modulus 200 GPa (cubic perovskite)."], "structure": {"cell": {"a": 3.994}, "sites": [["Ba", "1a", 0, 0, 0], ["Ti", "1b", 0.5, 0.5, 0.5], ["O", "3c", 0, 0.5, 0.5]], "relaxed_in": "r²SCAN", "starting_structure": "a guess, made by putting other elements into a known structure and scaling its cell"}, "ground_state": {"method": "r²SCAN", "program": "dft", "energy_above_hull_meV_per_atom": 9, "band_gap_eV": 2.17, "magnetic_order": "none"}, "notes_on_the_results": {"notes": ["With 2% less and more volume (steps of 0.02 in ln V), and the shape and atoms relaxed, the pressure changes by +3.78 and −3.46 GPa, which is a bulk modulus of 181 GPa.", "The r²SCAN gap changes by +50 meV when squeezed and by −50 meV when stretched, so dE/d ln V is −2.51 eV and dE/dP is 13.9 meV per GPa.", "The least direct gap changes by +28 meV when squeezed and by −29 meV when stretched, so its dE/d ln V is −1.42 eV and its dE/dP is 7.9 meV per GPa.", "The remaining notes are on the crystal's structure and ground state.", "The crystal's relaxation began in space group Pnma with 20 atoms in the primitive cell, and ended within 0.03 Å of the higher symmetry of space group Pm-3m."]}, "run_times": {"this_property": ["r²SCAN relaxation in a fixed cell, 3 runs (5 atoms, 686 k-points, 1 step): 9 s each on 4 vCPUs (Intel Xeon), summing to 27 s.", "r²SCAN single point with band energies, 3 runs (5 atoms, 128 k-points): from 6 s (bands at 36 k-points) to 7 s (bands at 28 k-points) on 4 vCPUs (Intel Xeon), summing to 20 s.", "Together these used 3.1 vCPU-minutes."]}}